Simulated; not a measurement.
{"formula": "BaSi(PO4)2", "space_group": "C2/m", "property": "point defect", "of": {"defect": "N on O's site", "site": ["O", "8j", 0.0233, 0.2478, 0.3348]}, "method": {"name": "r²SCAN supercell at one k-point, searched from several starting structures in PBEsol, relaxed in VASP, given its energies by single points in our DFT code, corrected for its size, and set against HSE06's band edges", "program": "VASP 6.6.1 for the supercells' structures, with our DFT code for their energies, our DFT code for the band edges and the permittivity, and pydefect 0.10.1 for the correction", "known_error": "Twenty-four acceptors' levels were 0.26 eV from measured ones on average, and mostly too deep; formation energies were 0.5 eV off for Schottky and Frenkel pairs, nearly all in halides, and a like calculation of neutral oxygen vacancies was 0.8 eV off. All those tests but the oxygen vacancies' had VASP's energies for the supercells, and not our DFT code's. The cells weren't relaxed again in our DFT code, which would usually change the energies only slightly. A capture's relaxation and emission peak are more sensitive to that."}, "notes": ["The remaining notes are on the crystal's structure and ground state.", "The gap in r²SCAN is typically 20 to 30% too narrow, by our tests."], "caution": "Some of these results are doubtful; see the notes after them.", "structure": {"cell": {"a": 7.902, "b": 4.974, "c": 7.658, "beta": 94.73}, "sites": [["Ba", "2a", 0, 0, 0], ["Si", "2c", 0, 0, 0.5], ["P", "4i", 0.3658, 0, 0.6909], ["O", "4i", 0.2171, 0, 0.5524], ["O", "4i", 0.3203, 0, 0.8793], ["O", "8j", 0.0233, 0.2478, 0.3348]], "relaxed_in": "r²SCAN", "starting_structure": "a calculated one from the Open Quantum Materials Database"}, "values": {"host_band_gap_eV": 7.39, "stable_charges": [0, -1], "further_charges_may_be_stable": true, "transition_levels": [{"charges": "0/-1", "above_valence_band_eV": 2.79, "below_conduction_band_eV": 4.61}], "formation_energy_with_fermi_level_at_valence_band_top_eV": {"0": 2.67, "-1": 5.46}, "formation_energy_with_fermi_level_in_mid_gap_eV": 1.76, "growth_for_these_energies": {"favours_the_defect": "most", "chemical_potentials_from_elements_at_0_K_eV": {"N": -1.03, "O": -3.32}, "in_equilibrium_with": ["N₂ gas at 1000 K and 1 bar", "elemental P", "solid SiO₂ from the Materials Project", "solid Ba₂P₂O₇ from the Materials Project"]}, "unpaired_electrons": {"0": 1, "-1": 0}, "capture_of_a_carrier": {"charge_before": 0, "captures": "electron", "zero_phonon_line_eV": 4.61, "relaxation_energy_eV": 1.48, "mean_phonon_energy_meV": 94, "huang_rhys_factor": null, "classical_barrier_to_nonradiative_capture_eV": null, "emission_peak_if_radiative_eV": 3.13, "emission_width_at_300_K_eV": 0.9}}, "ground_state": {"method": "r²SCAN", "program": "our DFT code", "energy_above_hull_meV_per_atom": 0, "magnetic_order": "none"}, "notes_on_the_results": {"notes": ["Charges from +1 to −1 were calculated, in a supercell of 96 atoms whose images lie 10.5 Å apart. There, at one mean-value k-point, away from Γ, VASP relaxed ten defect structures with PBEsol, and then, with r²SCAN, the best at each charge that the defect held. A relaxation stops, often at its first step in the second functional, once it is predicted to gain under 4 meV more in the first or 8 meV in the second, and that gain is counted. One that runs out of steps may have up to 50 meV left. The size correction (after Kumagai and Oba) uses a static permittivity of 7.1 to 9.3 by axis. Of three sites it is on the one that is lowest at a charge of −1, by 0.40 and 0.44 eV in PBEsol. Its other charges were started only there, and on another site its levels may differ.", "Aligned by the mean electrostatic potential, HSE06's valence-band top lies 0.87 eV below r²SCAN's, and its conduction-band bottom 0.32 eV above r²SCAN's, whose gap is 6.20 eV with the supercell's settings. Unless it is said below, a deep level stays put while those edges move, so its depth changes by that edge's shift.", "The formation energies and levels are from single points in our DFT code with r²SCAN, at the same k-point, on the structures that VASP relaxed: the perfect cell's and the defect's at charges of +1, 0 and −1. The elements' energies are our DFT code's too, as the chemical potentials are. The structures, the spins, the orbitals that decide which states count and the relaxation that follows a capture are VASP's. So are r²SCAN's own gap and band edges above.", "At a charge of −1, it has 1 P at 1.54 Å and 1 Si at 1.73 Å, where O had 1 P at 1.55 Å and 1 Si at 1.79 Å. At a charge of 0, with one unpaired electron and 73% of the atoms' spin on one N, it has 1 P at 1.63 Å and 1 Si at 1.82 Å, where O had 1 P at 1.55 Å and 1 Si at 1.79 Å. At a charge of +1, it has 1 P at 1.63 Å and 1 Si at 1.82 Å, where O had 1 P at 1.55 Å and 1 Si at 1.79 Å.", "At a charge of 0 the defect can capture an electron from the conduction-band bottom, which frees 4.61 eV. The atoms then move, by 2.3 amu^½ Å in mass-weighted distance, and give 1.48 eV to phonons, so the emission peaks at 3.13 eV. Of that relaxation, 0.45 eV is the correction for the cell's size, mostly for the ions' polarisation beyond it. The motion and its forces are only those within the cell. By the forces that set off that motion, the phonons' mean energy is 94 meV. That makes the band 0.88 eV wide at half its height in the cold, and 0.90 eV at 300 K. The classical barrier to capture and the Huang–Rhys factor are too sensitive to the small forces that were left on the initial structure to be given. Any error in HSE06's gap passes into these energies. Stiff modes rule the phonons' mean energy, so a Huang–Rhys factor made from it would be a lower bound. In our tests in GaN, this method's emission peaks were 0.15 to 0.9 eV too low.", "At a charge of +1, but for the move of the valence-band top to HSE06's, holes are bound hardly more deeply than in the perfect crystal, if at all, and may lie on the host. So that charge isn't counted. Whether a charge more positive than 0 is stable isn't known, since that turns on an energy that this method can't give.", "These numbers aren't settled, and are only for information. With the Fermi level at the valence-band top, the formation energy came out at 2.29 eV at a charge of +1. Counted from the valence-band top, the runs put the level (+1/0) at 0.39 eV.", "N₂ and O₂ are taken as no richer than at 1000 K and 1 bar, and all else is at 0 K. With the Fermi level less than 1.93 eV below the conduction-band bottom its energy is below zero, so it would form until it had pushed the Fermi level back.", "Only the nearest neighbours are listed, so longer bonds may be left out. HSE06 often makes so wide a gap too narrow, by a few tenths of an eV or, in the widest, by over 2 eV, so levels may lie further from one edge or both than is given, and one just inside the true gap may be missed. The edges' error also passes into the formation energies of charged states, and of those with a shallow or localised carrier."]}, "run_times": {"this_property": ["Our DFT code, r²SCAN single point, 5 runs: from 7 s (12 atoms, 64 k-points) to 1.9 min (96 atoms, 1 k-point, spin-polarised) on 4 vCPUs, summing to 5.0 min.", "Our DFT code, HSE06 single point with band energies (12 atoms, 36 k-points, bands at 2 k-points): 30 s on 16 vCPUs (AMD EPYC).", "Our DFT code, r²SCAN single point with band energies (12 atoms, 147 k-points, bands at 4 k-points): 12 s on 4 vCPUs (AMD EPYC).", "Our DFT code, r²SCAN DFPT Γ-point phonons, permittivity and Born charges with their ground state (12 atoms, 64 k-points, further k-points of its own for the field's response): 18 s on 16 vCPUs (AMD EPYC).", "pydefect, finite-size charge corrections, 12 runs: 2 to 3 s each on 4 vCPUs (AMD EPYC), summing to 31 s.", "Its runs, timed or not, include those on the perfect crystal, and any on an element, but not those behind its hull of competing phases."]}}